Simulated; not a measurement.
{"formula": "MnCoGe", "space_group": "Pnma", "property": "lattice thermal conductivity", "of": {"temperature_K": 300}, "method": {"name": "the phonons' Boltzmann equation with three-phonon, four-phonon and isotope scattering but none by electrons or spins, and wave-like tunnelling between branches, on forces from r²SCAN", "program": "The DFT code, phono3py 4.13 and FourPhonon 1.3, with our own scripts for the force constants", "known_error": "In our test on six metals, against the lattice's part in published calculations that have the electrons' scattering, three came within 15% and three were about 2 to 4 times too high, and four carbides and nitrides that we checked for their high values were 4 to 9 times too high."}, "notes": ["The crystal is taken as perfectly ordered, and any mixing of its elements on one kind of site, as in a solid solution, would usually lower the conductivity, and greatly if their masses differ widely.", "The conductivity is a mean over directions, for the perfect lattice as it is at 0 K, whether or not that survives to this temperature.", "The force constants were fitted to the forces in 118 randomly displaced supercells, without the long-range forces of Born charges, which need a gap.", "The forces are those of the ferromagnetic state that was calculated, at 0 K. Heat that the spins carry is left out, and so is their scattering of phonons. That scattering would lower the lattice's part, above all where the spins are disordered.", "In r²SCAN the crystal has no gap, or one of under 0.1 eV. Heat that electrons carry, which is most of a good metal's, is left out, and so is their scattering of phonons. In our test, InAs, InSb and black phosphorus, whose calculated gaps are under 0.1 eV, came within 13% of their measured conductivities. Cu, TiC and θ-TaN came within 15% of the lattice's part in published calculations that have that scattering, but W was 4 times as high. Al was about 2 to 3.5 times as high as published even without it. TiN, HfN, TaC and NbC, which were checked for their high values, were 4 to 9 times as high as published lattice parts.", "The strongest bonds set the cubic forces' share, which says little of a loosely held atom.", "The carriers' medians are weighted by the heat that each mode carries, and that of the free path needn't be the product of the other two. These medians follow whichever modes still carry the heat, so more scattering can raise them.", "Branches are counted from the lowest at each wavevector.", "The phonons' mesh has 637 wavevectors, and a listed mode's share of the heat is that of all its equivalent wavevectors together. The modes nearest Γ also stand for the longer waves that the mesh misses, so their shares, and those of the lowest frequencies, depend on the mesh.", "Tunnelling between branches is in the conductivity, and is left out of the shares of the heat and of the medians. Tunnelling isn't calculated again for any figure in grains, with one isotope or without four-phonon scattering.", "The grains' walls are taken to scatter every phonon.", "The heat capacity and the diffusivity too are the vibrations' alone.", "The supercells' electrons are smeared by 0.2 eV, which weakens any anomaly that comes from the Fermi surface.", "Wavevectors q are in the reciprocal axes of the conventional cell.", "The remaining notes are on the crystal's structure and ground state.", "A real form can lie above another if it is made at high pressure or temperature. DFT can also misrank two forms, as r²SCAN puts rutile above anatase, and hcp Co above bcc.", "r²SCAN puts the magnetic metals Cr, Fe and Co too low in energy beside many of their compounds, so one that has been made can seem unstable, most of all where that element is among its competing phases.", "r²SCAN can give a metal moments that are too large, or that the real one lacks, and can choose the wrong order.", "r²SCAN's large moments on Mn made several metals' volumes over 5% too large in our tests."], "values": {"conductivity_W_per_m_K": 5.8, "conductivity_by_axis_W_per_m_K": {"a": 4.6, "b": 6.0, "c": 6.6}, "isotopically_pure_conductivity_W_per_m_K": 5.8, "conductivity_in_100_nm_grains_W_per_m_K": 4.2, "lattice_thermal_diffusivity_mm2_per_s": 2.0, "isochoric_heat_capacity_MJ_per_m3_K": 2.94, "heat_carriers": {"median_free_path_nm": 19, "median_speed_km_per_s": 2.4, "median_lifetime_ps": 7.4, "percent_of_heat_capacity_that_carries_half_the_heat": 1.5}, "frequency_below_which_heat_is_carried_cm-1": {"50%": 67, "90%": 190}, "percent_of_heat_by_frequency_cm-1": {"0 to 25": 8, "25 to 50": 26, "50 to 75": 21, "75 to 100": 13, "100 to 125": 8, "125 to 150": 4, "150 to 175": 7, "175 to 200": 3, "200 to 225": 4, "225 to 250": 3, "over 250": 2}, "percent_of_heat_by_branch": {"1": 20, "2": 20, "3": 23, "4": 5, "5": 3, "6": 4, "7 to 36": 26}, "modes_that_carry_the_most_heat": [{"branch": 3, "at": "q = (0, 0, 1/7)", "equivalent_wavevectors": 2, "frequency_cm-1": 40, "speed_km_per_s": 5.6, "lifetime_ps": 47, "percent_of_heat": 3.9}, {"branch": 3, "at": "q = (0, 1/13, 0)", "equivalent_wavevectors": 2, "frequency_cm-1": 36, "speed_km_per_s": 5.2, "lifetime_ps": 44, "percent_of_heat": 3.0}, {"branch": 3, "at": "q = (1/7, 0, 0)", "equivalent_wavevectors": 2, "frequency_cm-1": 37, "speed_km_per_s": 4.4, "lifetime_ps": 40, "percent_of_heat": 2.5}, {"branch": 3, "at": "q = (0, 1/13, 1/7)", "equivalent_wavevectors": 4, "frequency_cm-1": 56, "speed_km_per_s": 5.6, "lifetime_ps": 17, "percent_of_heat": 2.5}, {"branch": 3, "at": "q = (1/7, 1/13, 1/7)", "equivalent_wavevectors": 8, "frequency_cm-1": 67, "speed_km_per_s": 5.0, "lifetime_ps": 11, "percent_of_heat": 2.2}, {"branch": 3, "at": "q = (1/7, 0, 1/7)", "equivalent_wavevectors": 4, "frequency_cm-1": 56, "speed_km_per_s": 5.1, "lifetime_ps": 14, "percent_of_heat": 1.8}, {"branch": 2, "at": "q = (0, 1/13, 0)", "equivalent_wavevectors": 2, "frequency_cm-1": 20, "speed_km_per_s": 3.0, "lifetime_ps": 76, "percent_of_heat": 1.7}, {"branch": 2, "at": "q = (0, 0, 1/7)", "equivalent_wavevectors": 2, "frequency_cm-1": 21, "speed_km_per_s": 3.0, "lifetime_ps": 71, "percent_of_heat": 1.7}], "heat_capacity_weighted_anharmonic_linewidth_percent_of_frequency": 1.2, "cubic_forces_at_classical_thermal_displacements_percent_of_harmonic": 18, "four_phonon_percent_of_heat_carrying_phonons_scattering": 6, "tunnelling_percent_of_conductivity": 4}, "structure": {"cell": {"a": 5.903, "b": 3.828, "c": 6.89}, "sites": [["Mn", "4c", 0.0147, 0.25, 0.194], ["Co", "4c", 0.161, 0.25, 0.558], ["Ge", "4c", 0.2707, 0.25, 0.882]], "relaxed_in": "r²SCAN", "starting_structure": "a calculated one from the Materials Project"}, "ground_state": {"method": "r²SCAN", "program": "dft", "energy_above_hull_meV_per_atom": 21, "magnetic_order": "ferromagnetic"}, "notes_on_the_results": {"notes": ["The conductivity would be 6% higher without four-phonon scattering, and unchanged in the relaxation-time approximation.", "Our own correction for the longest sound waves, which phono3py's mesh samples poorly, gives 12% of the conductivity.", "A separate calculation of its harmonic spectrum, by frozen waves, found no imaginary mode at its own wavevectors.", "The remaining notes are on the crystal's structure and ground state.", "The crystal lies 21 meV per atom above another structure of this formula, one built by analogy with a form of MnRhGe, in space group Ima2."]}, "run_times": {"this_property": ["Drawing of randomly displaced supercells: 2 s on 4 vCPUs (AMD EPYC).", "r²SCAN single point, 122 runs (spin-polarised): from 49 s (36 atoms, 48 k-points) to 3.5 min (60 atoms, 4×4×4 k-mesh) on 16 vCPUs (AMD EPYC), summing to 3.3 h.", "phono3py and FourPhonon, phonon Boltzmann transport with three-phonon scattering and randomly sampled four-phonon processes, after a fit of force constants to given forces (12 atoms, 637 three-phonon q-points): 3.4 min on 16 vCPUs (AMD EPYC).", "Together these used 54 vCPU-hours."]}}